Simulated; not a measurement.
{"formula": "WNiP2", "space_group": "P6_3/mmc", "property": "vacancy", "of": {"defect": "Ni vacancy", "charge": 0}, "method": {"name": "r²SCAN supercell, relaxed in a fixed cell", "program": "dft", "known_error": "In 25 pure metals the vacancy's energy was 0.3 eV from the measured one on average and up to 1.1 eV off; no alloy or metallic compound was checked, and of magnetic compounds only two oxides, whose O vacancies were 0.3 and 0.9 eV too high."}, "notes": ["It is in a supercell of 72 atoms that repeats every 10.0 Å.", "In the compound the chemical potential of Ni is at most its element's, and wherever it is lower, the vacancy costs less by as much.", "The values leave out spin–orbit coupling."], "caution": "The crystal's structure or ground state is in some doubt; see the notes after the results.", "values": {"formation_energy_with_its_atom_put_in_its_element_eV": 1.02, "the_same_with_no_atom_moved_eV": 1.17, "element_as": "ferromagnetic fcc Ni (space group Fm-3m)", "change_of_net_moment_muB": 0.0}, "structure": {"cell": {"a": 3.331, "c": 11.174}, "sites": [["W", "2b", 0, 0, 0.25], ["Ni", "2a", 0, 0, 0], ["P", "4f", "1/3", "2/3", 0.1127]], "relaxed_in": "r²SCAN", "starting_structure": "a calculated one from the Materials Project"}, "ground_state": {"method": "r²SCAN", "program": "dft", "energy_above_hull_meV_per_atom": 0, "magnetic_order": "none"}, "notes_on_the_results": {"notes": ["Relaxing moves the nearest atoms: 6 P by 0.02 Å inwards.", "A learned potential (PET-OMat) gave DFT its first guess, and found no other low minimum by pushing the atoms around this vacancy.", "The remaining notes are on the crystal's structure and ground state.", "Learned potentials relaxed some other structures of this formula and put them higher, and DFT didn't calculate them, so one may still be lower."]}, "run_times": {"this_property": ["The learned potential PET-OMat, relaxations of a supercell with a vacancy (71 atoms, 1 defect position): 40 s on 16 vCPUs (AMD EPYC).", "r²SCAN relaxation in a fixed cell, 2 runs (3×3×3 k-mesh): 39 s (72 atoms, 4 steps) and 41 s (71 atoms, 5 steps) on 16 vCPUs (Intel Xeon).", "r²SCAN single point, 4 runs (71 atoms): from 24 s (3×3×3 k-mesh) to 1.8 min (6×6×6 k-mesh) on 16 vCPUs (Intel Xeon), summing to 4.0 min.", "r²SCAN single point, 2 runs (8 atoms): 7 s (243 k-points) and 24 s (1,944 k-points) on 4 vCPUs (Intel Xeon).", "Together these used 98 vCPU-minutes.", "Its runs, timed or not, include those on the perfect crystal, but not any shared ones behind its element's energy."]}}